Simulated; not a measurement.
{"material": "amorphous Hf₉₂La₈ oxide", "nominal_atomic_percent": {"Hf": 31.08, "La": 2.7, "O": 66.22}, "how_its_cells_were_made": "The learned potential PET-MAD-S 1.6 cooled 6 melts of about 100 atoms (starting temperature 4400 to 4500 K) at 96 to 99 K/ps, with its pressure corrected to DFT's, to 45% of their starting temperature, and then to 300 K in a few ps. VASP, in r²SCAN+rVV10 without spin, then relaxed each glass's atoms and volume at 0 K. Springs kept the hot anions from pairing. So fast a quench leaves more disorder than a real glass has, and the composition may really crystallise or unmix.", "cells": 6, "density": {"method": "The volume that VASP's r²SCAN+rVV10 gave after the learned potential's quench.", "known_error": "It was 4% from the measured density (root mean square) in 45 oxide glasses and dense films.", "g_per_cm3": 9.32}, "thermal_conductivity": {"method": "Calculated by the harmonic theory of Allen and Feldman, in r²SCAN+rVV10 without spin, by our plane-wave PAW DFT code. That relaxed each cell's atoms again at its volume, to 0.003 eV/Å, and found its force constants by perturbation theory, at 500 eV and Γ. They were interpolated to 4×4×4 wavevectors, with the long-ranged forces of the Born charges. A mode's diffusivity sums its couplings to the others by the heat flux, and we gave that sum's delta function a Gaussian's standard deviation of 1.1 meV, which is four spacings of the lower half of the modes. The modes have Bose–Einstein statistics, and the structure is frozen at every temperature. Anharmonicity, the long free paths of sound waves, any electrons' heat and a film's interfaces are left out.", "known_error": "It usually reads low, and it failed its check on films. For about 55 bulk oxide glasses at room temperature, it gave a median 0.8 of the measured value, and 0.65 to 1.1 for eight in ten. About a quarter of those were measured as diffusivities, which we multiplied by our own heat capacities. For 19 oxide and nitride films the median was 0.8 too, but that range was 0.5 to 1.6, and it predicted the changes between one laboratory's films no better than assuming none. In–Zn and In–Ga–Zn oxides read 0.45 to 0.75, and no oxide of Hf or Zr could be checked. Other temperatures are nearly unchecked, and the cold values can be much lower still, as Si₃N₄'s was at 100 K.", "numerical_tests": "In tests on three to fourteen oxide cells each, other k-points, a higher cutoff or HSE06 moved the value at 300 K by under 2%. Twice the atoms moved Al₂O₃'s by 2%, and SiO₂'s by −1 ± 8%. VASP's force constants, with our own sum, agreed within 3% in two cells.", "at_300_k_w_per_m_k": 0.854, "its_standard_error_over_the_cells": 0.01, "by_cell_at_300_k_w_per_m_k": {"1": 0.876, "2": 0.839, "3": 0.844, "4": 0.897, "5": 0.811, "6": 0.856}, "thermal_diffusivity_at_300_k_mm2_per_s": 0.336, "by_temperature_w_per_m_k": {"100 K": 0.416, "150 K": 0.576, "200 K": 0.7, "250 K": 0.79, "300 K": 0.854, "400 K": 0.934, "500 K": 0.978, "600 K": 1.0}}, "minimum_thermal_conductivity": {"method": "Cahill and Pohl's formula, for comparison, with the speeds of sound from Voigt's averages of VASP's r²SCAN+rVV10 elastic constants. For those a learned potential proposed how the ions follow a strain.", "known_error": "For about 75 oxides and nitrides, the value at 300 K was a median 1.0 times the measured one, and 0.7 to 1.6 for eight in ten. Such cells' Young's moduli average about a fifth under the measured ones, so the speeds are probably a tenth low.", "longitudinal_and_transverse_speeds_km_per_s": [4.76, 2.49], "at_300_k_w_per_m_k": 0.91, "at_high_temperature_w_per_m_k": 1.0}, "thermodynamics": {"method": "Our harmonic sums over the same r²SCAN+rVV10 modes of our DFT code, at constant volume.", "known_error": "They weren't checked against measurements. They leave out anharmonicity, expansion, the glass transition and the configurational entropy.", "heat_capacity_j_per_g_k": {"100 K": 0.117, "150 K": 0.172, "200 K": 0.216, "250 K": 0.249, "300 K": 0.273, "400 K": 0.303, "500 K": 0.32, "600 K": 0.33}, "vibrational_entropy_at_300_k_j_per_k_and_mole_of_atoms": 20.7, "zero_point_energy_mev_per_atom": 66.4}, "vibrations": {"method": "Our sums over the same harmonic r²SCAN+rVV10 modes and Allen–Feldman diffusivities of our DFT code, with the cells pooled. A participation ratio is 1 where all atoms share a mode's energy equally.", "known_error": "They weren't checked against measurements. In four cells of various glasses, VASP's wavenumbers agreed within about 5 cm⁻¹ (root mean square). So small a cell describes the lowest band poorly, and overstates a localised mode's participation ratio.", "columns": ["per cent of the modes", "their mean diffusivity in mm²/s", "per cent of the conductivity at 300 K", "their mean participation ratio at Γ", "per cent of the infrared intensity at Γ, by the Born charges of every cell"], "by_wavenumber_per_cm": {"0 to 50": [2.0, 0.731, 5.6, 0.16, 0.2], "50 to 100": [8.5, 0.452, 14.8, 0.24, 0.9], "100 to 150": [10.9, 0.386, 15.9, 0.26, 1.8], "150 to 200": [9.2, 0.323, 11.0, 0.32, 3.6], "200 to 250": [8.0, 0.243, 6.9, 0.35, 7.4], "250 to 300": [6.5, 0.264, 5.8, 0.34, 12.8], "300 to 350": [6.5, 0.314, 6.5, 0.35, 17.4], "350 to 400": [6.6, 0.332, 6.6, 0.34, 14.3], "400 to 450": [7.1, 0.341, 6.8, 0.34, 11.9], "450 to 500": [7.1, 0.322, 5.9, 0.33, 9.1], "500 to 550": [6.8, 0.299, 4.8, 0.32, 7.3], "550 to 600": [5.8, 0.292, 3.6, 0.29, 5.0], "600 to 650": [4.3, 0.284, 2.4, 0.29, 3.3], "650 to 700": [3.4, 0.287, 1.7, 0.28, 1.5], "700 to 750": [3.4, 0.221, 1.2, 0.23, 1.5], "750 to 800": [2.6, 0.125, 0.5, 0.12, 1.2], "800 to 850": [1.1, 0.076, 0.1, 0.07, 0.9], "850 to 900": [0.1, 0.016, 0.0, 0.02, 0.1]}}, "dielectric_response": {"method": "Perturbation theory in r²SCAN+rVV10 by our DFT code, on a shifted 2×2×2 mesh, with the ions' part from the harmonic modes at Γ. One soft mode can dominate that part in a cell, so these are medians over every cell.", "known_error": "These weren't themselves checked against measurements. In 356 oxide cells both constants were a median 2% above those of a method in VASP, whose static constant erred by about 25% against measured oxides. That one was 1.6 to 1.8 times too high for five of nine films with much La or Zr, and only 0.4 to 0.6 of the four highest measured constants, those of Nb₂O₅, SrTa₂O₆, LaLuO₃ and a bismuth borate.", "electronic_dielectric_constant": 4.43, "static_dielectric_constant": 21.6, "mean_born_charges_e": {"Hf": 4.98, "La": 4.36, "O": -2.51}}, "run_times": ["r²SCAN+rVV10 relaxation, perturbation theory with a field and Allen–Feldman sums in our DFT code, 6 runs (98 to 101 atoms): 747 to 1,056 s each on 16 vCPUs (AMD EPYC)."]}